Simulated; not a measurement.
{"what": "The passage of one Cs atom through monolayer 1T-ZrS₂ with two S vacancies, one in each face and as close as they can be.", "series": ["Metals through monolayer 1T-ZrS₂ with two S vacancies, one in each face and as close as they can be (the metal changes)", "Cs through openings in monolayer 1T-ZrS₂ (the opening changes)", "Cs through sheets with two chalcogen vacancies, one in each face and as close as they can be (the sheet changes)"], "method": "Plane-wave PAW DFT in our DFT code, with a smooth cutoff about 330 eV, Gaussian smearing of 0.01 eV, a dipole correction and a search for lower electronic states at each minimum and top. Structures, and every value that names no other method, are from r²SCAN+rVV10 on Γ alone, at its own lattice constant. The values of HSE06+rVV10, rev-vdW-DF2, RPBE are single points at those structures, and not their own minima or saddles. HSE06's rVV10 has our DFT code's own fitted damping. RPBE has no dispersion. Each value under energies includes the change that r²SCAN+rVV10 gave on a Γ-centred 3×3 k-mesh. The periodic cell is neutral, with one guest, and the sheet free-standing, with no substrate, metal film or field. Energies are static, with no zero-point or thermal terms, and with collinear spin and no spin–orbit coupling.", "search": "The learned potential PET-MAD-S 1.6 proposed the structures: it dropped the atom on up to ten spots of each face (or of one, where they're alike) and put it at 16 random places in the sheet, all within 3.4 Å of the defect's middle, and relaxed 15 ways through, of which 2 had their minima relaxed in DFT. The minima and tops given here were then relaxed in r²SCAN+rVV10, with every atom free and the cell fixed, the tops by a climbing elastic band. The atom was also dropped into the widest channel in r²SCAN+rVV10 itself. The path is the lowest over all those hops, which may be joined through copies by symmetry. Hops that looked far lower than the highest weren't climbed. No path was tried on which the atom stays behind in place of one of the sheet's, so a lower route may exist.", "lab_check": "The barriers are unchecked, as we found no measured one for a metal's passage through a known opening. Against related measurements, mostly on supported sheets or bulk crystals, r²SCAN+rVV10 missed two of our marks. Taking a top under the free atom's energy plus 0.3 eV as passable, it gave 4 of 5 reported outcomes (3 of them inferred with DFT's help), but not the only one that was blocked, Au at bilayer silica. For K on graphene it gave a binding 46% (0.46 eV) stronger, and a height just over 7% lower, than those on graphite, against marks of 25% and 7%. It met our marks on 6 bond lengths in graphene's holes (1.2% off on average; 4 are EXAFS fits of N-doped carbon powders) and on adatoms' sites and magnetism (5 of 6 right, but not Co's site).", "known_errors": "The search can miss a lower path or minimum. A second one, with other random starts and twice the effort, moved 5 of 58 random cases' barriers by over 0.1 eV: one down by 0.4 eV (53%), and four up by 8 to 14%. Another learned potential led DFT to a barrier over 0.1 eV lower in 2 of 27 (by 4 to 5%), and to such a deeper minimum in 1 of 28 (by 7% of its binding). Cells about twice as large moved 10 barriers by 0.05 eV on average (1.5% of their mean, but 45% of the smallest), and their binding energies by up to 7%, though the cases that depend most on the k-mesh weren't among them. In 4 cases VASP, on the same structures, differed by up to 0.02 eV in the barrier (at most 8%) and up to 0.13 eV in the binding energy (29% of that one).", "definitions": "A minimum counts if the guest has pulled none of the sheet's atoms from its place and lies within 4.2 Å of the defect's axis, or else only where no other was found. A landing is the lowest such one that an atom dropped from that side relaxed into, which can lie within the sheet, or at which the proposed paths stopped at over 1.9 Å from the middle on that side, if the way from there has the same top. A barrier is the path's top over that landing, so it leaves out the energy to get away again afterwards. The binding energy is the free atom's and the empty sheet's, less that of the deepest minimum that counts, which needn't lie on the path. A height is over the sheet's middle plane, as that lies about the atom. The solid metal is bcc Cs.", "empty_sheet": {"cell": "Zr16S30", "unstrained_lattice_constant_A": 3.678, "faces_are_alike": true, "widest_straight_channel_radius_to_the_nuclei_A": 2.24, "cell_moment_muB": {"r²SCAN+rVV10": 2.0, "HSE06+rVV10": 2.0, "rev-vdW-DF2": 2.0, "RPBE": 2.0}, "about_the_moments": "On the finer k-mesh r²SCAN+rVV10 gives the cell 2.22 μB, so these moments, and the splitting of any levels, come partly from the coarser one.", "highest_filled_and_lowest_empty_level_from_the_upper_vacuum_eV": {"r²SCAN+rVV10": [-5.22, -5.12], "HSE06+rVV10": [-5.25, -4.98]}, "about": "This is the lowest form that was found from starts near the plain cut. One whose atoms have hopped to other sites could be lower.", "largest_move_as_the_opening_relaxed_A": 0.41}, "free_atom_moment_muB": {"r²SCAN+rVV10": 1.0, "HSE06+rVV10": 1.0, "rev-vdW-DF2": 1.0, "RPBE": 1.0}, "energies": {"barrier_from_above_eV": {"r²SCAN+rVV10": 2.87, "HSE06+rVV10": 2.5, "rev-vdW-DF2": 2.68, "RPBE": 3.0}, "binding_energy_eV": {"r²SCAN+rVV10": 2.84, "HSE06+rVV10": 2.72, "rev-vdW-DF2": 2.68, "RPBE": 2.32}, "top_over_the_free_atom_eV": {"r²SCAN+rVV10": 0.02, "HSE06+rVV10": -0.22, "rev-vdW-DF2": 0.0, "RPBE": 0.68}, "deepest_minimum_over_the_solid_metal_eV": {"r²SCAN+rVV10": -2.07}, "top_over_the_solid_metal_eV": {"r²SCAN+rVV10": 0.8}, "deepest_minimum_over_an_adatom_on_the_perfect_sheet_eV": {"r²SCAN+rVV10": 0.37, "HSE06+rVV10": 0.35, "rev-vdW-DF2": 0.34, "RPBE": 0.35}, "top_over_an_adatom_on_the_perfect_sheet_eV": {"r²SCAN+rVV10": 3.23, "HSE06+rVV10": 2.85, "rev-vdW-DF2": 3.02, "RPBE": 3.35}}, "agreement": {"barrier_from_above": "The 4 functionals span 0.50 eV (17% of r²SCAN+rVV10's value), and agree on the sign.", "binding_energy": "The 4 functionals span 0.52 eV (18% of r²SCAN+rVV10's value), and agree on the sign.", "top_over_the_free_atom": "The 4 functionals span 0.90 eV, and differ in sign."}, "rates": {"about": "log₁₀ of the passages a second of an atom at the upper landing, by Arrhenius's law with an assumed, and not calculated, attempt frequency of 10¹³ per second. It leaves out getting away on the far side, and the atom's leaving by easier ways.", "at_100_C": {"r²SCAN+rVV10": -25.8, "HSE06+rVV10": -20.8, "rev-vdW-DF2": -23.2, "RPBE": -27.5, "spread_in_decades": 6.8}, "at_400_C": {"r²SCAN+rVV10": -8.5, "HSE06+rVV10": -5.7, "rev-vdW-DF2": -7.1, "RPBE": -9.5, "spread_in_decades": 3.7}}, "landing_from_above": {"height_A": 3.47, "nearest_neighbours_A": {"S": [3.65, 3.67], "Zr": [4.18, 4.4, 4.42]}, "guest_hirshfeld_moment_muB": 0.04, "guest_bader_charge_e": 0.88, "largest_move_of_a_sheet_atom_A": 0.17, "cell_moment_muB": {"r²SCAN+rVV10": 1.0, "HSE06+rVV10": 1.0, "rev-vdW-DF2": 1.0, "RPBE": 1.0}, "highest_filled_and_lowest_empty_level_from_the_upper_vacuum_eV": {"r²SCAN+rVV10": [-4.11, -3.97], "HSE06+rVV10": [-4.17, -3.86]}}, "top_of_the_path": {"height_A": 0.1, "nearest_neighbours_A": {"S": [3.08, 3.21, 3.45, 3.46, 3.48], "Zr": [3.29, 3.64, 3.65, 3.78, 4.28]}, "guest_hirshfeld_moment_muB": 0.01, "guest_bader_charge_e": 0.75, "sheet_bonds_opened": ["S–Zr from 2.49 to 5.39 Å"], "sheet_bonds_made": ["S–Zr from 4.22 to 2.42 Å"], "largest_move_of_a_sheet_atom_A": 2.57, "cell_moment_muB": {"r²SCAN+rVV10": 1.0, "HSE06+rVV10": 1.0, "rev-vdW-DF2": 1.0, "RPBE": 1.0}, "highest_filled_and_lowest_empty_level_from_the_upper_vacuum_eV": {"r²SCAN+rVV10": [-5.28, -5.05], "HSE06+rVV10": [-5.39, -4.95]}, "energy_of_bending_the_sheet_alone_eV": 2.15}, "path": {"about": "From above to below, in r²SCAN+rVV10, without the finer mesh. Energies count from the landing from above, and the images' include the smearing's entropy.", "steps": [{"minimum_eV": 0.0, "height_A": 3.47, "nearest_neighbours_A": {"S": [3.65, 3.67], "Zr": [4.18, 4.4, 4.42]}}, {"hop": "climbed", "top_eV": 2.98, "images_height_A": [3.47, 3.32, 2.38, 0.1, -1.84, -3.14, -3.12, -3.18, -3.47], "images_eV": [0.0, 0.74, 1.57, 2.98, 2.09, 1.8, 1.6, 0.6, 0.0], "images_cell_moment_muB": [1.0, 1.0, 1.0, 1.0, 1.0, 1.0, 1.0, 1.0, 1.0]}, {"minimum_eV": 0.0, "height_A": -3.47, "nearest_neighbours_A": {"S": [3.65, 3.67], "Zr": [4.18, 4.4, 4.42]}}], "crosses_this_far_from_the_axis_A": 0.7, "higher_paths_tops_eV": [3.14]}, "structures": {"about": "Cartesian positions in Å, from r²SCAN+rVV10, of the guest and of 24 of the sheet's atoms about its way.", "cell": [[14.714, 0.0, 0.0], [-7.357, 12.742, 0.0], [0.0, 0.0, 17.0]], "empty": ["Zr -1.08 1.88 0.00", "S -0.90 3.76 1.49", "S -2.80 2.66 -1.49", "Zr 2.81 -4.87 0.00", "Zr 1.08 -1.88 0.00", "S 2.80 -2.66 1.49", "S 0.90 -3.76 -1.49", "Zr 3.03 1.75 -0.27", "S 4.54 0.57 1.35", "S 2.62 -0.50 -1.39", "Zr 0.93 4.80 -0.05", "S 2.76 3.65 1.35", "S 0.88 2.52 -1.39", "Zr 4.62 -1.59 -0.05", "S 4.75 2.74 -1.58", "S -4.75 -2.74 1.58", "Zr -4.62 1.59 0.05", "S -2.62 0.50 1.38", "S -4.54 -0.57 -1.35", "Zr -0.93 -4.80 0.05", "S 0.93 -5.82 1.49", "Zr -3.03 -1.75 0.27", "S -0.88 -2.52 1.39", "S -2.76 -3.65 -1.35"], "landing_from_above": ["Cs 1.42 0.80 3.33", "Zr -1.08 1.90 -0.14", "S -0.85 3.68 1.47", "S -2.87 2.70 -1.52", "Zr 2.80 -4.88 0.04", "Zr 1.11 -1.88 -0.14", "S 2.76 -2.58 1.47", "S 0.90 -3.84 -1.52", "Zr 3.00 1.73 -0.43", "S 4.46 0.58 1.31", "S 2.68 -0.53 -1.52", "Zr 0.93 4.82 -0.07", "S 2.73 3.57 1.31", "S 0.88 2.59 -1.52", "Zr 4.64 -1.60 -0.07", "S 4.79 2.77 -1.62", "S -4.74 -2.73 1.63", "Zr -4.62 1.60 0.07", "S -2.54 0.52 1.33", "S -4.56 -0.57 -1.33", "Zr -0.92 -4.81 0.08", "S 0.93 -5.81 1.55", "Zr -3.03 -1.75 0.28", "S -0.82 -2.46 1.33", "S -2.77 -3.66 -1.33"], "top_of_the_path": ["Cs 0.29 -0.67 0.09", "Zr -1.31 2.21 0.17", "S -0.93 4.00 1.73", "S -2.98 2.76 -1.47", "Zr 2.70 -4.96 0.08", "Zr 2.56 -2.67 -1.94", "S 2.70 -2.50 0.64", "S 0.61 -3.99 -1.50", "Zr 3.10 1.79 -0.53", "S 4.47 0.61 1.18", "S 3.04 -0.27 -2.01", "Zr 0.88 4.83 0.09", "S 2.76 3.52 1.31", "S 0.72 2.48 -1.23", "Zr 4.77 -1.43 -0.32", "S 4.85 2.88 -1.65", "S -4.97 -2.80 1.80", "Zr -4.65 1.62 0.12", "S -2.60 0.58 1.52", "S -4.41 -0.62 -1.12", "Zr -0.99 -4.74 0.36", "S 0.94 -5.88 1.64", "Zr -3.10 -1.84 0.74", "S -1.19 -2.85 1.93", "S -2.80 -3.55 -1.05"]}, "run_times": ["relaxation with r²SCAN+rVV10 in our DFT code (3 atoms): 7 s on 8 vCPUs (AMD EPYC).", "starting structures, relaxed by the learned potential PET-MAD-S 1.6 (46 atoms): 48 s on 4 vCPUs (AMD EPYC).", "r²SCAN+rVV10 relaxations in our DFT code, with searches for lower electronic states, 19 runs (46 to 47 atoms): 94 to 474 s each on 16 vCPUs (AMD EPYC).", "a search for resting places and paths, by the learned potential PET-MAD-S 1.6 (47 atoms): 525 s on 8 vCPUs (AMD EPYC).", "r²SCAN+rVV10 climbing elastic band in our DFT code, with a search for lower electronic states at its top, 2 runs (47 atoms): 665 to 1,365 s each on 16 vCPUs (AMD EPYC).", "single points in our DFT code, with searches for lower electronic states, by r²SCAN+rVV10, rev-vdW-DF2, RPBE, 4 runs (1 to 47 atoms): 49 to 816 s each on 16 vCPUs (AMD EPYC).", "HSE06+rVV10 single point in our DFT code, started from r²SCAN+rVV10's, with searches for lower electronic states, 2 runs (47 atoms): 33 to 47 s each on one H100.", "single points in our DFT code, with searches for lower electronic states, by r²SCAN+rVV10 (46 atoms): 63 s on 16 vCPUs (Intel Xeon).", "HSE06+rVV10 single point in our DFT code, started from r²SCAN+rVV10's, with searches for lower electronic states, 2 runs (1 to 46 atoms): 10 to 54 s each on one H200.", "r²SCAN+rVV10 relaxation of the solid metal in our DFT code (1 atoms): 21 s on 8 vCPUs (AMD EPYC)."]}